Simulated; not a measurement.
{"material": "P-6m2 TaN(10-10) on Im-3m W(100)", "family": "joints between two conductors", "design": {"substrate": "W", "film": "TaN P-6m2", "fit": 1}, "method": "One abrupt interface between two stoichiometric slabs in vacuum, at 0 K, with the film strained to the substrate. Each crystal was relaxed beforehand in r²SCAN+rVV10 in VASP. The learned potential PET-MAD ranked its faces and endings, and with D3 chose the arrangement, and but for a ferromagnet set the film's thinning and inner displacements and each slab's far face, which DFT holds as they are. r²SCAN+rVV10 in our DFT code (PAW, 480 eV, dipole correction) relaxed up to 6 Å on each side of the interface, and the same atoms of each slab alone, for up to three pairs of endings. The values are those of the pair with the highest work of separation less what its two cuts cost in the potential.", "check_against_measurements": {"summary": "The works were compared with published values for 30 pairs. The 6 pairs of solid elements, whose values rest on estimated surface energies, were 0.27 J/m² off (root mean square), but the 24 of a metal on a carbide, nitride or boride, mostly measured as liquid drops and then raised by 28% (the median by which the solid metals' calculated surface energies exceed their liquids' measured surface tensions), were 1.3 J/m² too high on average, and their differences hardly beat predicting none (1.15 against 1.26 J/m²). The work functions of 41 faces, nearly all of elements, were 0.31 eV off, and 0.11 eV too low on average. Works between other compounds, and the distance, are unchecked. About a fifth of the library was added after this comparison: most of its magnets, ordered alloys and semimetals, every crystal of over 24 atoms, and those with Pr, Nd or a noble gas.", "properties": {"work of separation": {"bar": "missed, with an error in a change of 1.18 J/m², against a bar of 0.45 and 1.44 for predicting no change", "least_change_taken_as_resolved": "1.45 J/m²"}, "contact potential": {"bar": "missed, with an error in a change of 0.41 eV, against a bar of 0.30 and 0.82 for predicting no change", "least_change_taken_as_resolved": "0.45 eV"}}}, "warnings": ["Nothing tests whether the two crystals would react, or whether this interface could be grown. Other faces, endings or oxygen contents can give very different values."], "substrate": {"formula": "W", "space_group": "Im-3m", "lattice_lengths_A": [3.159, 3.159, 3.159], "face": "(100)", "cells_in_the_ending": 1, "outer_planes_before_relaxing": "W, W at 1.6 Å", "bare_work_function_eV": 4.46}, "film": {"formula": "TaN", "space_group": "P-6m2", "lattice_lengths_A": [2.931, 2.931, 2.881], "face": "(10-10)", "cells_in_the_ending": 1, "outer_planes_before_relaxing": "N, Ta at 0.8 Å, N at 2.5 Å", "bare_work_function_eV": 5.58}, "fit": "5 cells of TaN(10-10) on 4 of W(100), with [2-423] along [001], in 39.9 Å² and 82 atoms; the film is strained by −1.9% and −3.6% in the plane and +1.3% along its normal", "values": {"work_of_separation_J_per_m2": 3.72, "shortest_distance_across_A": 2.03, "contact_potential_eV": 1.12}, "standard_errors": {}, "definitions": {"work_of_separation_J_per_m2": "The energy to part the interface into two relaxed slabs, with the film still strained.", "shortest_distance_across_A": "The shortest distance between an atom of the substrate and one of the film.", "contact_potential_eV": "The film's work function less the substrate's, on the bare faces that join."}, "search": ["the learned potential PET-MAD, with D3's dispersion, relaxed 32 placings, and has a work of separation of 3.88 J/m² for this one", "TaN ends, before relaxing and in one cell of its face, in N, Ta at 0.8 Å, N at 2.5 Å"], "other_endings": [], "bonding": "shortest distance across 2.03 Å (N–W, the film's atom first); contacts within 1.17 times their covalent radii and 0.7 Å of both atoms' shortest: N–W 17.5 per nm² at 2.03–2.53 Å, Ta–W 5.0 per nm² at 2.80–2.86 Å", "structure": {"cell_A": [[6.318, 0.0, 0.0], [0.0, 6.318, 0.0], [0.0, 0.0, 38.4]], "symbols": "W W W W W W W W W W W W W W W W W W W W W W W W W W W W W W W W Ta N Ta N Ta N Ta N Ta N Ta N Ta N Ta N Ta N Ta N Ta N Ta N Ta N Ta N Ta N Ta N Ta N Ta N Ta N Ta N Ta N Ta N Ta N Ta N Ta N", "substrate_atoms": 32, "positions_from_the_learned_potential_A": [[1.59, 1.58, 7.29], [0.0, 3.16, 8.68], [1.58, 1.58, 10.34], [0.0, 3.16, 11.88], [1.58, 1.58, 13.48], [0.0, 3.16, 15.05], [1.53, 1.58, 16.65], [0.09, 0.02, 18.23], [1.59, 4.74, 7.29], [0.0, 0.0, 8.68], [1.58, 4.74, 10.34], [0.0, 6.32, 11.88], [1.58, 4.74, 13.47], [0.0, 0.01, 15.04], [1.63, 4.72, 16.61], [6.2, 3.45, 18.2], [4.74, 1.58, 7.29], [3.16, 3.16, 8.68], [4.74, 1.58, 10.34], [3.16, 3.16, 11.88], [4.74, 1.58, 13.48], [3.16, 3.16, 15.04], [4.73, 1.57, 16.65], [3.15, 6.28, 18.12], [4.74, 4.74, 7.29], [3.16, 0.0, 8.68], [4.74, 4.74, 10.34], [3.16, 6.32, 11.88], [4.74, 4.74, 13.47], [3.15, 0.01, 15.01], [4.73, 4.78, 16.6], [3.22, 3.02, 18.23], [4.05, 1.55, 31.11], [4.69, 3.45, 30.22], [5.32, 2.18, 28.53], [5.95, 4.08, 27.67], [4.05, 1.55, 25.97], [4.69, 3.45, 25.1], [5.32, 2.18, 23.4], [5.95, 4.07, 22.54], [0.28, 2.8, 20.86], [4.68, 3.41, 19.93], [1.53, 0.29, 31.11], [2.16, 2.18, 30.22], [2.79, 0.92, 28.53], [3.42, 2.81, 27.67], [1.53, 0.29, 25.97], [2.16, 2.18, 25.1], [2.8, 0.92, 23.39], [3.43, 2.82, 22.54], [4.06, 1.55, 20.81], [2.21, 2.24, 20.07], [5.32, 5.34, 31.11], [5.95, 0.92, 30.22], [0.26, 5.97, 28.53], [0.89, 1.55, 27.67], [5.32, 5.34, 25.97], [5.95, 0.92, 25.1], [0.26, 5.97, 23.39], [0.91, 1.54, 22.55], [1.53, 0.29, 20.8], [5.98, 0.89, 20.07], [2.79, 4.08, 31.11], [3.42, 5.97, 30.22], [4.05, 4.71, 28.53], [4.68, 0.29, 27.67], [2.79, 4.08, 25.97], [3.42, 5.97, 25.1], [4.05, 4.71, 23.39], [4.69, 0.28, 22.55], [5.3, 5.33, 20.81], [3.41, 5.98, 20.1], [0.26, 2.81, 31.11], [0.9, 4.71, 30.22], [1.52, 3.44, 28.53], [2.16, 5.34, 27.67], [0.26, 2.81, 25.97], [0.9, 4.71, 25.1], [1.53, 3.45, 23.4], [2.15, 5.35, 22.55], [2.78, 4.09, 20.83], [0.8, 4.69, 20.01]], "relaxed_positions_A": [[1.59, 1.58, 7.29], [0.0, 3.16, 8.68], [1.58, 1.58, 10.34], [0.0, 3.16, 11.88], [1.58, 1.58, 13.47], [-0.01, 3.17, 15.06], [1.55, 1.59, 16.64], [0.17, -0.06, 18.22], [1.59, 4.74, 7.29], [0.0, 0.0, 8.68], [1.58, 4.74, 10.34], [0.0, 6.32, 11.88], [1.58, 4.74, 13.47], [0.0, 0.01, 15.04], [1.63, 4.7, 16.61], [5.99, 3.5, 18.23], [4.74, 1.58, 7.29], [3.16, 3.16, 8.68], [4.74, 1.58, 10.34], [3.16, 3.16, 11.88], [4.74, 1.58, 13.47], [3.15, 3.15, 15.03], [4.74, 1.56, 16.65], [3.1, 6.28, 18.12], [4.74, 4.74, 7.29], [3.16, 0.0, 8.68], [4.74, 4.74, 10.34], [3.16, 6.32, 11.88], [4.74, 4.73, 13.46], [3.15, 0.02, 15.01], [4.7, 4.79, 16.56], [3.24, 2.98, 18.21], [4.1, 1.49, 31.13], [4.74, 3.38, 30.24], [5.36, 2.12, 28.55], [6.0, 4.01, 27.69], [4.1, 1.49, 25.99], [4.74, 3.38, 25.12], [5.37, 2.12, 23.41], [6.0, 4.01, 22.54], [0.33, 2.73, 20.85], [4.73, 3.36, 19.99], [1.58, 0.22, 31.13], [2.21, 2.12, 30.24], [2.84, 0.85, 28.55], [3.47, 2.75, 27.69], [1.57, 0.22, 25.99], [2.21, 2.12, 25.12], [2.84, 0.86, 23.41], [3.48, 2.75, 22.55], [4.11, 1.49, 20.82], [2.26, 2.17, 20.08], [5.37, 5.28, 31.13], [6.0, 0.85, 30.24], [0.31, 5.91, 28.55], [0.94, 1.48, 27.69], [5.37, 5.28, 25.99], [6.0, 0.86, 25.12], [0.31, 5.91, 23.42], [0.95, 1.48, 22.55], [1.58, 0.22, 20.82], [6.02, 0.8, 20.07], [2.84, 4.01, 31.13], [3.47, 5.91, 30.24], [4.1, 4.64, 28.55], [4.73, 0.22, 27.69], [2.84, 4.01, 25.99], [3.47, 5.91, 25.12], [4.1, 4.64, 23.41], [4.74, 0.22, 22.54], [5.35, 5.26, 20.84], [3.47, 5.93, 20.09], [0.31, 2.75, 31.13], [0.94, 4.64, 30.24], [1.57, 3.38, 28.55], [2.21, 5.27, 27.69], [0.31, 2.75, 25.99], [0.95, 4.65, 25.12], [1.58, 3.38, 23.41], [2.2, 5.29, 22.55], [2.82, 4.03, 20.84], [0.86, 4.64, 20.04]], "largest_force_eV_per_A": 0.025}, "run_times": ["structure search with the learned potential PET-MAD and D3 (82 atoms): 115 s on 16 vCPUs (AMD EPYC).", "r²SCAN+rVV10 relaxation of a slab in our DFT code, 3 runs (32 to 82 atoms): 43 to 366 s each on 16 vCPUs (AMD EPYC).", "r²SCAN+rVV10 single point of a slab in our DFT code, 3 runs (32 to 82 atoms): 29 to 144 s each on 16 vCPUs (AMD EPYC)."]}